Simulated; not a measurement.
{"material": "amorphous Y₀.₆Si₀.₄O₁.₇ on SiGe", "family": "amorphous insulators on silicon, germanium and other cubic channels", "design": {"channel": "SiGe", "host": "Y", "guest": "Si", "share": 0.4, "nitrogen": 0}, "what": "one periodic stack of amorphous Y₀.₆Si₀.₄O₁.₇ and SiGe(001), with two interfaces", "formula": "Y28Ge44O96Si63", "method": "A stack is periodic, with two abrupt interfaces on SiGe(001), and has no native oxide, interlayer, hydrogen or fixed charge. The insulator has just enough extra anions to take the electrons of the faces' cut bonds. The channel is an unstrained, ordered cell of eight atoms, and not a random alloy. The insulator was melted and quenched between the faces by the learned potential PET-MAD, with every mass set to 25 u, under restraints that keep the channel whole, its back bonds free of anions, the anions apart and the film unpolarised. Then r²SCAN relaxed it for up to about eight steps at one k-point, with the channel's inner planes held, and lined up the two sides by the potentials at their atoms. The insulator's edges are medians over 6 cells of the glass alone, which PET-MAD quenched and r²SCAN relaxed. They are from PBE0 with 1/ε∞ of exact exchange, in one snapshot of PET-MAD's zero-point and 300 K vibrations. The channel's edges are HSE06's at r²SCAN's lattice, with the valence edge raised as spin–orbit coupling raises r²SCAN's. The code is our DFT code, but for the channel's lattice and spin–orbit shift and the glass's ε∞, which are VASP's.", "check_against_measurements": {"summary": "This method failed its check, against internal photoemission from one group on 12 channels and photoemission from seven groups on silicon. Between channels, a change in the insulator's conduction edge over the channel's valence edge was 0.68 eV off (root mean square), where 0.5 was allowed and predicting no change gives 0.70. A change of insulator was 0.69 eV off for electrons, against 0.64, and 0.87 for holes, against 0.92. Without silica, both were about twice as far off as predicting no change. Against internal photoemission, the conduction edges of insulators other than silica lay 0.5 eV too low on silicon, on average, and 0.5 eV too high on germanium. Barriers for holes were 0.7 eV too high on average, and Al₂O₃'s and HfO₂'s on silicon 0.9 to 2.3 eV too high. Nine of the alloy channels weren't compared, SiGe among them. The channel's gap, which the barrier for electrons subtracts, is unchecked, as are the density, the permittivity and the bonds.", "properties": {}}, "caveats": ["The potential feels no long-range field, and it sets where the ions near the interface end up, and so the interface's dipole. Melting eight pairs again in r²SCAN moved their mean barriers by up to 0.7 eV, and the standard errors leave that out.", "A stack has a gap if r²SCAN gives it over 0.3 eV at its one k-point. The others are averaged in, and the mean is unsound if they are the majority.", "By our own rule, a cell is partly crystallised if its cations' strongest Bragg peak is over half a perfect crystal's. Glassy ones have 0.15 to 0.4 of it, and some lie between.", "The hybrid's gaps of these glasses can miss those of real films by about 2 eV either way. Silica's is 9.9 eV against a measured 8.9 (Afanas'ev and Stesmans, 2000)."], "this_stack": {"electron_barrier_ev": 2.062, "hole_barrier_ev": 3.964, "r2scan_gap_at_one_k_point_ev": 1.043}, "mean_of_all_stacks": {"electron_barrier_ev": 2.466, "hole_barrier_ev": 3.56, "percent_with_a_gap": 90.0}, "partly_crystallised": false, "strongest_bragg_peak_of_the_cations": 0.174, "mean_atom_of_the_channel_faces": {"bonds_to_insulator_anions": 2.0, "bonds_to_insulator_cations": 0.0, "bonds_along_the_face": 0.0, "share_with_under_four_bonds": 0.0}, "largest_force_left_ev_angstrom": 0.088, "quench_ps": 13.8, "structure_from_learned_potential": {"lattice_angstrom": [[11.106, 0.0, 0.0], [0.0, 11.106, 0.0], [0.0, 0.0, 32.929]], "sites_fractional": [["Si", 0.0294, 0.0147, 0.4228], ["Ge", 0.2383, 0.2192, 0.4208], ["Si", 0.0498, 0.5118, 0.4357], ["Ge", 0.2347, 0.7424, 0.4169], ["Si", 0.5467, 0.0184, 0.4272], ["Ge", 0.721, 0.2658, 0.4288], ["Si", 0.5158, 0.5219, 0.4177], ["Ge", 0.7349, 0.7396, 0.4181], ["Si", 0.1244, 0.3741, 0.384], ["Ge", 0.3918, 0.1119, 0.3827], ["Si", 0.1185, 0.88, 0.3763], ["Ge", 0.3782, 0.6281, 0.3764], ["Si", 0.6167, 0.3791, 0.3774], ["Ge", 0.8813, 0.1395, 0.3877], ["Si", 0.6269, 0.8829, 0.3774], ["Ge", 0.8932, 0.6113, 0.3874], ["Si", 0.0023, 0.2531, 0.3401], ["Ge", 0.2529, 0.0015, 0.3375], ["Si", 0.9987, 0.7449, 0.3388], ["Ge", 0.2456, 0.4977, 0.3382], ["Si", 0.4997, 0.247, 0.3378], ["Ge", 0.7569, 0.0116, 0.3394], ["Si", 0.5045, 0.755, 0.3364], ["Ge", 0.7533, 0.5032, 0.3393], ["Si", 0.1223, 0.125, 0.2951], ["Ge", 0.3778, 0.375, 0.2951], ["Si", 0.1223, 0.625, 0.2951], ["Ge", 0.3778, 0.875, 0.2951], ["Si", 0.6223, 0.125, 0.2951], ["Ge", 0.8778, 0.375, 0.2951], ["Si", 0.6223, 0.625, 0.2951], ["Ge", 0.8778, 0.875, 0.2951], ["Si", 0.0027, 0.0, 0.253], ["Ge", 0.2472, 0.25, 0.253], ["Si", 0.0027, 0.5, 0.253], ["Ge", 0.2472, 0.75, 0.253], ["Si", 0.5027, 0.0, 0.253], ["Ge", 0.7472, 0.25, 0.253], ["Si", 0.5027, 0.5, 0.253], ["Ge", 0.7472, 0.75, 0.253], ["Si", 0.1223, 0.375, 0.2108], ["Ge", 0.3778, 0.125, 0.2108], ["Si", 0.1223, 0.875, 0.2108], ["Ge", 0.3778, 0.625, 0.2108], ["Si", 0.6223, 0.375, 0.2108], ["Ge", 0.8778, 0.125, 0.2108], ["Si", 0.6223, 0.875, 0.2108], ["Ge", 0.8778, 0.625, 0.2108], ["Si", 0.0027, 0.25, 0.1686], ["Ge", 0.2472, 0.0, 0.1686], ["Si", 0.0027, 0.75, 0.1686], ["Ge", 0.2472, 0.5, 0.1686], ["Si", 0.5027, 0.25, 0.1686], ["Ge", 0.7472, 0.0, 0.1686], ["Si", 0.5027, 0.75, 0.1686], ["Ge", 0.7472, 0.5, 0.1686], ["Si", 0.1223, 0.125, 0.1265], ["Ge", 0.3778, 0.375, 0.1265], ["Si", 0.1223, 0.625, 0.1265], ["Ge", 0.3778, 0.875, 0.1265], ["Si", 0.6223, 0.125, 0.1265], ["Ge", 0.8778, 0.375, 0.1265], ["Si", 0.6223, 0.625, 0.1265], ["Ge", 0.8778, 0.875, 0.1265], ["Si", 0.0025, 0.0009, 0.0833], ["Ge", 0.2494, 0.2463, 0.0844], ["Si", 0.9999, 0.5054, 0.0833], ["Ge", 0.246, 0.751, 0.0845], ["Si", 0.5073, 0.9982, 0.0858], ["Ge", 0.744, 0.2526, 0.0848], ["Si", 0.5036, 0.5003, 0.084], ["Ge", 0.7471, 0.7519, 0.0816], ["Si", 0.1218, 0.3727, 0.0445], ["Ge", 0.3875, 0.1224, 0.0448], ["Si", 0.1231, 0.8757, 0.041], ["Ge", 0.3898, 0.6364, 0.0439], ["Si", 0.6148, 0.3714, 0.041], ["Ge", 0.8798, 0.1337, 0.044], ["Si", 0.6221, 0.8816, 0.0403], ["Ge", 0.8837, 0.6379, 0.0372], ["Si", 0.9799, 0.2765, 0.0016], ["Ge", 0.2724, 0.986, 0.0028], ["Si", 0.0421, 0.7333, 0.9944], ["Ge", 0.2448, 0.514, 0.0081], ["Si", 0.5165, 0.2242, 0.9984], ["Ge", 0.7398, 0.0269, 0.0005], ["Si", 0.4816, 0.7796, 0.9987], ["Ge", 0.7628, 0.4832, 0.0023], ["Si", 0.7918, 0.4318, 0.9105], ["O", 0.2657, 0.8722, 0.5828], ["O", 0.043, 0.7108, 0.8681], ["O", 0.1643, 0.2798, 0.8091], ["O", 0.2275, 0.6615, 0.7426], ["Y", 0.894, 0.1225, 0.9136], ["O", 0.0714, 0.94, 0.6239], ["O", 0.981, 0.9336, 0.4595], ["O", 0.7346, 0.6191, 0.7974], ["O", 0.5724, 0.8833, 0.5865], ["O", 0.6602, 0.9122, 0.8198], ["Si", 0.3608, 0.066, 0.7655], ["Si", 0.4138, 0.5651, 0.8397], ["O", 0.2784, 0.594, 0.8284], ["O", 0.2927, 0.9641, 0.6604], ["O", 0.2993, 0.2716, 0.4672], ["O", 0.8866, 0.713, 0.6179], ["O", 0.8743, 0.3723, 0.9906], ["Y", 0.0059, 0.3927, 0.6613], ["O", 0.8253, 0.3794, 0.6313], ["Y", 0.6015, 0.7506, 0.7861], ["O", 0.2192, 0.0828, 0.7443], ["O", 0.2209, 0.6505, 0.9166], ["O", 0.1118, 0.877, 0.7204], ["O", 0.7791, 0.2867, 0.9057], ["O", 0.4616, 0.4955, 0.4619], ["O", 0.9817, 0.6441, 0.7944], ["Y", 0.5268, 0.1523, 0.9038], ["O", 0.3151, 0.0805, 0.5204], ["O", 0.4627, 0.257, 0.527], ["Si", 0.2185, 0.5249, 0.724], ["Y", 0.4968, 0.739, 0.481], ["O", 0.2333, 0.0672, 0.9604], ["O", 0.2223, 0.2992, 0.5401], ["Y", 0.2962, 0.1678, 0.6732], ["O", 0.8399, 0.2651, 0.5612], ["O", 0.6766, 0.2501, 0.6973], ["O", 0.7233, 0.5032, 0.949], ["O", 0.6561, 0.1535, 0.5989], ["O", 0.6234, 0.1344, 0.9804], ["O", 0.128, 0.6167, 0.9959], ["Si", 0.8055, 0.3972, 0.5826], ["O", 0.8335, 0.0014, 0.8588], ["O", 0.2014, 0.7574, 0.6491], ["O", 0.2049, 0.4102, 0.8897], ["Y", 0.5677, 0.4249, 0.5141], ["Si", 0.1086, 0.9804, 0.7547], ["O", 0.4139, 0.8495, 0.5281], ["Si", 0.0131, 0.0121, 0.5836], ["O", 0.7318, 0.0531, 0.5311], ["O", 0.9902, 0.0667, 0.759], ["O", 0.7245, 0.796, 0.4685], ["Y", 0.8699, 0.6271, 0.8496], ["O", 0.6352, 0.1293, 0.4378], ["Si", 0.327, 0.2253, 0.5127], ["O", 0.0383, 0.7767, 0.9472], ["O", 0.4442, 0.7149, 0.6528], ["Y", 0.1473, 0.72, 0.8058], ["O", 0.7037, 0.3471, 0.474], ["O", 0.4411, 0.2564, 0.9578], ["Y", 0.8737, 0.5309, 0.7573], ["O", 0.6183, 0.9836, 0.8967], ["Y", 0.5957, 0.6503, 0.904], ["O", 0.8881, 0.4144, 0.8163], ["Y", 0.1015, 0.4937, 0.5444], ["O", 0.2961, 0.7947, 0.4633], ["O", 0.8648, 0.6871, 0.7119], ["Y", 0.6161, 0.3162, 0.6384], ["O", 0.3033, 0.4226, 0.7433], ["O", 0.0636, 0.5789, 0.644], ["O", 0.0586, 0.1692, 0.8804], ["O", 0.6628, 0.4177, 0.5763], ["O", 0.8276, 0.9997, 0.958], ["Si", 0.2148, 0.8948, 0.6267], ["O", 0.3758, 0.8713, 0.9848], ["Y", 0.7443, 0.8588, 0.6119], ["Si", 0.1228, 0.7569, 0.906], ["O", 0.7562, 0.1928, 0.7742], ["O", 0.2619, 0.5882, 0.5925], ["O", 0.0778, 0.4761, 0.7254], ["Y", 0.1951, 0.039, 0.8571], ["Y", 0.8073, 0.0129, 0.7873], ["O", 0.8857, 0.5139, 0.5658], ["Y", 0.2329, 0.2448, 0.9372], ["O", 0.7372, 0.7744, 0.8796], ["O", 0.8677, 0.0357, 0.5934], ["Y", 0.8469, 0.9016, 0.5048], ["O", 0.1253, 0.2537, 0.6852], ["Si", 0.276, 0.5181, 0.9123], ["O", 0.4482, 0.2848, 0.6705], ["Si", 0.5453, 0.6544, 0.6822], ["Y", 0.435, 0.7325, 0.5811], ["Y", 0.5165, 0.0184, 0.5377], ["O", 0.1891, 0.877, 0.8911], ["O", 0.1365, 0.924, 0.7997], ["O", 0.4211, 0.1972, 0.7557], ["O", 0.5016, 0.6912, 0.7286], ["Y", 0.2255, 0.906, 0.5157], ["O", 0.6643, 0.7451, 0.6736], ["O", 0.516, 0.6215, 0.5332], ["Si", 0.771, 0.1363, 0.57], ["O", 0.2871, 0.4572, 0.9582], ["Si", 0.7711, 0.7986, 0.7039], ["O", 0.268, 0.5421, 0.6762], ["O", 0.1365, 0.6287, 0.4372], ["O", 0.9249, 0.4795, 0.899], ["O", 0.3462, 0.0678, 0.8139], ["Si", 0.2055, 0.6055, 0.6366], ["O", 0.0268, 0.9368, 0.5427], ["O", 0.7305, 0.8636, 0.7453], ["O", 0.0374, 0.4643, 0.4813], ["O", 0.4089, 0.9418, 0.7464], ["O", 0.093, 0.3652, 0.5987], ["O", 0.685, 0.4041, 0.7551], ["Si", 0.7107, 0.917, 0.8669], ["O", 0.5045, 0.6801, 0.8419], ["O", 0.5435, 0.7113, 0.9619], ["O", 0.5551, 0.2472, 0.8493], ["Y", 0.3321, 0.8033, 0.7067], ["O", 0.5191, 0.9542, 0.47], ["O", 0.7049, 0.5002, 0.8757], ["O", 0.0376, 0.6744, 0.5516], ["O", 0.8403, 0.8895, 0.6732], ["Si", 0.7566, 0.2855, 0.7356], ["Si", 0.9055, 0.6682, 0.5712], ["O", 0.3315, 0.1741, 0.8847], ["O", 0.4746, 0.4536, 0.8147], ["O", 0.031, 0.2272, 0.9591], ["Y", 0.0023, 0.7667, 0.6708], ["Y", 0.4893, 0.377, 0.7255], ["O", 0.8932, 0.3331, 0.7243], ["Y", 0.3661, 0.2739, 0.8238], ["O", 0.5711, 0.5122, 0.6777], ["O", 0.2788, 0.1981, 0.6104], ["Y", 0.0817, 0.2651, 0.7493], ["O", 0.1371, 0.1025, 0.4404], ["O", 0.0744, 0.1403, 0.5779], ["O", 0.8092, 0.7623, 0.5511], ["Y", 0.6794, 0.3758, 0.8223], ["Si", 0.171, 0.2483, 0.5844], ["O", 0.4122, 0.53, 0.8909], ["Y", 0.0419, 0.3538, 0.8551], ["O", 0.6102, 0.6338, 0.4286]]}, "structure_after_r2scan": {"lattice_angstrom": [[11.106, 0.0, 0.0], [0.0, 11.106, 0.0], [0.0, 0.0, 32.929]], "sites_fractional": [["Si", 0.0244, 0.0137, 0.4205], ["Ge", 0.2346, 0.2166, 0.4196], ["Si", 0.0457, 0.5101, 0.4327], ["Ge", 0.2319, 0.7402, 0.4159], ["Si", 0.5424, 0.0128, 0.4251], ["Ge", 0.7165, 0.2592, 0.4264], ["Si", 0.5121, 0.521, 0.4157], ["Ge", 0.7324, 0.7367, 0.4165], ["Si", 0.1238, 0.3713, 0.3833], ["Ge", 0.3882, 0.111, 0.3824], ["Si", 0.1167, 0.8778, 0.3758], ["Ge", 0.375, 0.6284, 0.3753], ["Si", 0.6139, 0.3756, 0.3768], ["Ge", 0.8786, 0.1402, 0.3868], ["Si", 0.6271, 0.8797, 0.3763], ["Ge", 0.8901, 0.6106, 0.3871], ["Si", 0.0011, 0.2525, 0.3392], ["Ge", 0.2512, 0.9994, 0.3369], ["Si", 0.9971, 0.7433, 0.3382], ["Ge", 0.2441, 0.4958, 0.3374], ["Si", 0.4972, 0.2451, 0.3371], ["Ge", 0.756, 0.0107, 0.3387], ["Si", 0.5032, 0.7538, 0.3357], ["Ge", 0.7509, 0.5012, 0.339], ["Si", 0.1223, 0.125, 0.2951], ["Ge", 0.3778, 0.375, 0.2951], ["Si", 0.1223, 0.625, 0.2951], ["Ge", 0.3778, 0.875, 0.2951], ["Si", 0.6223, 0.125, 0.2951], ["Ge", 0.8778, 0.375, 0.2951], ["Si", 0.6223, 0.625, 0.2951], ["Ge", 0.8778, 0.875, 0.2951], ["Si", 0.0027, 0.0, 0.253], ["Ge", 0.2472, 0.25, 0.253], ["Si", 0.0027, 0.5, 0.253], ["Ge", 0.2472, 0.75, 0.253], ["Si", 0.5027, 0.0, 0.253], ["Ge", 0.7472, 0.25, 0.253], ["Si", 0.5027, 0.5, 0.253], ["Ge", 0.7472, 0.75, 0.253], ["Si", 0.1223, 0.375, 0.2108], ["Ge", 0.3778, 0.125, 0.2108], ["Si", 0.1223, 0.875, 0.2108], ["Ge", 0.3778, 0.625, 0.2108], ["Si", 0.6223, 0.375, 0.2108], ["Ge", 0.8778, 0.125, 0.2108], ["Si", 0.6223, 0.875, 0.2108], ["Ge", 0.8778, 0.625, 0.2108], ["Si", 0.0027, 0.25, 0.1686], ["Ge", 0.2472, 0.0, 0.1686], ["Si", 0.0027, 0.75, 0.1686], ["Ge", 0.2472, 0.5, 0.1686], ["Si", 0.5027, 0.25, 0.1686], ["Ge", 0.7472, 0.0, 0.1686], ["Si", 0.5027, 0.75, 0.1686], ["Ge", 0.7472, 0.5, 0.1686], ["Si", 0.1223, 0.125, 0.1265], ["Ge", 0.3778, 0.375, 0.1265], ["Si", 0.1223, 0.625, 0.1265], ["Ge", 0.3778, 0.875, 0.1265], ["Si", 0.6223, 0.125, 0.1265], ["Ge", 0.8778, 0.375, 0.1265], ["Si", 0.6223, 0.625, 0.1265], ["Ge", 0.8778, 0.875, 0.1265], ["Si", 0.0017, 0.0006, 0.0832], ["Ge", 0.2489, 0.2463, 0.0846], ["Si", 0.9987, 0.5054, 0.0829], ["Ge", 0.2461, 0.7503, 0.0844], ["Si", 0.5055, 0.9993, 0.0856], ["Ge", 0.7438, 0.2521, 0.0844], ["Si", 0.503, 0.4997, 0.0837], ["Ge", 0.7471, 0.7512, 0.0819], ["Si", 0.119, 0.3693, 0.044], ["Ge", 0.3834, 0.1215, 0.0438], ["Si", 0.1234, 0.8755, 0.0405], ["Ge", 0.3864, 0.6331, 0.0428], ["Si", 0.6129, 0.3693, 0.0396], ["Ge", 0.8774, 0.1308, 0.043], ["Si", 0.62, 0.8792, 0.0406], ["Ge", 0.8806, 0.6369, 0.0358], ["Si", 0.9778, 0.2734, 0.0008], ["Ge", 0.2724, 0.9821, 0.0012], ["Si", 0.0416, 0.7321, 0.9949], ["Ge", 0.2392, 0.5113, 0.008], ["Si", 0.5133, 0.2212, 0.9973], ["Ge", 0.7346, 0.0234, 0.0002], ["Si", 0.4802, 0.777, 0.999], ["Ge", 0.7633, 0.4783, 0.0019], ["Si", 0.7878, 0.4232, 0.9098], ["O", 0.2645, 0.8644, 0.5819], ["O", 0.0323, 0.7077, 0.8689], ["O", 0.1576, 0.2692, 0.8073], ["O", 0.2192, 0.6533, 0.7435], ["Y", 0.8892, 0.1144, 0.9135], ["O", 0.0673, 0.9298, 0.6218], ["O", 0.9711, 0.9341, 0.457], ["O", 0.7345, 0.6088, 0.7965], ["O", 0.5738, 0.8729, 0.5843], ["O", 0.657, 0.8969, 0.819], ["Si", 0.3507, 0.0559, 0.7631], ["Si", 0.4121, 0.5578, 0.841], ["O", 0.2789, 0.5905, 0.828], ["O", 0.2868, 0.9545, 0.6597], ["O", 0.296, 0.2669, 0.4664], ["O", 0.8833, 0.6975, 0.6171], ["O", 0.8746, 0.3696, 0.9876], ["Y", 0.0011, 0.3819, 0.6603], ["O", 0.822, 0.3673, 0.6291], ["Y", 0.5979, 0.7358, 0.7856], ["O", 0.2081, 0.0707, 0.7428], ["O", 0.2127, 0.6438, 0.9154], ["O", 0.1024, 0.8649, 0.7189], ["O", 0.7736, 0.2782, 0.9047], ["O", 0.4591, 0.498, 0.4605], ["O", 0.9831, 0.6219, 0.7966], ["Y", 0.5202, 0.1425, 0.9026], ["O", 0.3153, 0.0735, 0.5186], ["O", 0.4591, 0.2535, 0.5259], ["Si", 0.2142, 0.5167, 0.7248], ["Y", 0.4949, 0.7308, 0.4796], ["O", 0.2333, 0.0591, 0.9574], ["O", 0.2185, 0.2884, 0.5394], ["Y", 0.2916, 0.1585, 0.673], ["O", 0.8375, 0.2539, 0.5589], ["O", 0.6655, 0.2453, 0.6954], ["O", 0.7215, 0.4977, 0.948], ["O", 0.6533, 0.1433, 0.5967], ["O", 0.6189, 0.1302, 0.9793], ["O", 0.1241, 0.6132, 0.9934], ["Si", 0.8024, 0.3853, 0.5807], ["O", 0.826, 0.9938, 0.858], ["O", 0.197, 0.7482, 0.6477], ["O", 0.2005, 0.4046, 0.888], ["Y", 0.5647, 0.4191, 0.5119], ["Si", 0.0992, 0.9678, 0.7532], ["O", 0.413, 0.841, 0.5271], ["Si", 0.0105, 0.0008, 0.5813], ["O", 0.7279, 0.0455, 0.5283], ["O", 0.9803, 0.0534, 0.7573], ["O", 0.721, 0.7897, 0.4675], ["Y", 0.8641, 0.6182, 0.85], ["O", 0.6323, 0.1227, 0.4357], ["Si", 0.3244, 0.2187, 0.5116], ["O", 0.0389, 0.7796, 0.9477], ["O", 0.4414, 0.7082, 0.6514], ["Y", 0.1426, 0.7119, 0.8077], ["O", 0.6992, 0.3401, 0.4718], ["O", 0.4369, 0.2506, 0.9563], ["Y", 0.8724, 0.5174, 0.7577], ["O", 0.609, 0.9731, 0.8947], ["Y", 0.5943, 0.6419, 0.9056], ["O", 0.8816, 0.394, 0.8143], ["Y", 0.0957, 0.4804, 0.5414], ["O", 0.2939, 0.7868, 0.463], ["O", 0.8617, 0.675, 0.712], ["Y", 0.609, 0.3072, 0.6354], ["O", 0.3031, 0.417, 0.7434], ["O", 0.0634, 0.5664, 0.6436], ["O", 0.0529, 0.1604, 0.879], ["O", 0.6598, 0.4064, 0.5741], ["O", 0.8178, 0.9931, 0.9568], ["Si", 0.2109, 0.8854, 0.6256], ["O", 0.3771, 0.8692, 0.983], ["Y", 0.7433, 0.846, 0.6108], ["Si", 0.1171, 0.7529, 0.9058], ["O", 0.7467, 0.1795, 0.7711], ["O", 0.2638, 0.5786, 0.5927], ["O", 0.0747, 0.4638, 0.7252], ["Y", 0.1899, 0.0329, 0.8559], ["Y", 0.7981, 0.0022, 0.7859], ["O", 0.8818, 0.5022, 0.5636], ["Y", 0.229, 0.2383, 0.9366], ["O", 0.7351, 0.7656, 0.8798], ["O", 0.8641, 0.0226, 0.5903], ["Y", 0.8445, 0.8935, 0.5034], ["O", 0.1201, 0.2443, 0.6848], ["Si", 0.2689, 0.5118, 0.9122], ["O", 0.44, 0.2799, 0.6667], ["Si", 0.5407, 0.6447, 0.6808], ["Y", 0.4332, 0.7241, 0.5799], ["Y", 0.5158, 0.0093, 0.5358], ["O", 0.187, 0.8677, 0.888], ["O", 0.1289, 0.9138, 0.7983], ["O", 0.4093, 0.1851, 0.7501], ["O", 0.497, 0.6787, 0.7273], ["Y", 0.2259, 0.899, 0.5146], ["O", 0.6619, 0.7318, 0.6725], ["O", 0.5134, 0.6136, 0.5323], ["Si", 0.7677, 0.1257, 0.5677], ["O", 0.278, 0.4505, 0.9577], ["Si", 0.7676, 0.7856, 0.7031], ["O", 0.2665, 0.5385, 0.6772], ["O", 0.1332, 0.6264, 0.435], ["O", 0.9205, 0.4698, 0.8972], ["O", 0.3384, 0.0624, 0.8116], ["Si", 0.2048, 0.5958, 0.6362], ["O", 0.0274, 0.925, 0.5406], ["O", 0.7242, 0.8507, 0.744], ["O", 0.0333, 0.4612, 0.4785], ["O", 0.3982, 0.9304, 0.7451], ["O", 0.0875, 0.3543, 0.5975], ["O", 0.6772, 0.3938, 0.7545], ["Si", 0.7056, 0.9069, 0.8662], ["O", 0.5058, 0.6703, 0.8425], ["O", 0.543, 0.7075, 0.9622], ["O", 0.5496, 0.2323, 0.8469], ["Y", 0.3257, 0.7902, 0.706], ["O", 0.514, 0.9483, 0.468], ["O", 0.7012, 0.4908, 0.8747], ["O", 0.0373, 0.6601, 0.5514], ["O", 0.8373, 0.8756, 0.6722], ["Si", 0.7472, 0.2763, 0.7338], ["Si", 0.9042, 0.6555, 0.5702], ["O", 0.3253, 0.1694, 0.8826], ["O", 0.4707, 0.4443, 0.8167], ["O", 0.0285, 0.2203, 0.9584], ["Y", 0.9986, 0.7526, 0.6702], ["Y", 0.4843, 0.3677, 0.7219], ["O", 0.8846, 0.3224, 0.7225], ["Y", 0.3598, 0.266, 0.8219], ["O", 0.5653, 0.5028, 0.6751], ["O", 0.2699, 0.1841, 0.6101], ["Y", 0.0702, 0.2512, 0.7483], ["O", 0.1335, 0.0994, 0.4383], ["O", 0.0681, 0.1306, 0.5752], ["O", 0.8103, 0.7513, 0.5498], ["Y", 0.6737, 0.3641, 0.8221], ["Si", 0.1651, 0.2373, 0.5834], ["O", 0.4067, 0.5253, 0.892], ["Y", 0.0367, 0.344, 0.8538], ["O", 0.6088, 0.6306, 0.4263]]}, "definitions": "The barrier for holes is the channel's valence edge less the insulator's, and that for electrons is the insulator's conduction edge less the channel's. By our own rule, the glass's valence edge passes over one filled level for every 20 anions, which in oxides usually puts it 0.2 to 0.7 eV under the highest, and with nitrogen can put it further. Its conduction edge passes over up to as many empty levels that are spread over fewer than ten atoms.", "run_times": ["r²SCAN and HSE06 on the channel's crystal in our DFT code (8 atoms): 40 s on 16 vCPUs (AMD EPYC).", "melt, quench and vibrations of the glass with PET-MAD, 6 runs (108 atoms): 786 to 2,354 s each on 4 vCPUs (AMD EPYC, Intel Xeon).", "r²SCAN relaxation of the glass in our DFT code, 6 runs (108 atoms): 112 to 362 s each on 16 vCPUs (AMD EPYC, Intel Xeon).", "levels of the glass in our DFT code, once with HSE06 and twice with dielectric-dependent PBE0, 6 runs (108 atoms): 221 to 355 s each on 16 vCPUs (AMD EPYC, Intel Xeon).", "melt and quench of the insulator on the channel with PET-MAD, 10 runs (231 atoms): 892 to 1,309 s each on 16 vCPUs (AMD EPYC).", "r²SCAN relaxation of the stack in our DFT code, 10 runs (231 atoms): 173 to 556 s each on 16 vCPUs (AMD EPYC, Intel Xeon)."]}